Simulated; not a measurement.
{"formula": "C14H18ClN3O4", "space_group": "P-1", "property": "effective masses", "method": {"name": "r²SCAN+rVV10 without spin–orbit coupling or phonons, as the bare bands' conductivity masses, averaged over each edge's carriers at 300 K", "program": "The DFT code and BoltzTraP2 26.3.1"}, "notes": ["A carrier's mass is the harmonic mean over directions.", "The distance to the next band is the least at one k-point, among the states within 0.1 eV of the edge.", "A density-of-states mass gives the effective density of states at 300 K, and can lie under the conductivity mass where a band isn't parabolic.", "Values are capped at 50 mₑ. A heavier mass is only rough, and the interpolation's noise can make it far too light.", "Coordinates of k are in the reciprocal axes of the conventional cell.", "The remaining notes are on the crystal's structure and ground state.", "In a crystal of molecules, the gap in r²SCAN+rVV10 was typically 35 to 45% narrower than by G₀W₀ in our tests."], "values": {"electron_mass_mₑ": 28, "electron_masses_by_direction_mₑ": {"along a": 11, "at 4° from b": "over 50", "at 3° from the normal to the ab plane": "over 50"}, "electron_density_of_states_mass_mₑ": 9.6, "effective_density_of_conduction_states_at_300_K_per_cm3": 7.5e+20, "conduction_bottom_at": "zone-boundary point k = (0, 0, 0.5)", "distance_to_the_next_conduction_band_eV": 0.13, "hole_mass_mₑ": 27, "hole_masses_by_direction_mₑ": {"at 9° from a": 12, "at 4° from the normal to the ab plane": "over 50", "at 10° from the normal to the ac plane": "over 50"}, "hole_density_of_states_mass_mₑ": 11, "effective_density_of_valence_states_at_300_K_per_cm3": 9.2e+20, "valence_top_at": "zone-boundary point k = (0, 0, 0.5)", "distance_to_the_next_valence_band_eV": 0.14}, "structure": {"cell": {"a": 7.398, "b": 7.997, "c": 12.381, "alpha": 98.04, "beta": 93.79, "gamma": 92}, "sites": [["C", "2i", 0.0039, 0.2911, 0.1768], ["C", "2i", 0.0237, 0.0246, 0.2459], ["C", "2i", 0.0499, 0.1236, 0.1634], ["C", "2i", 0.0477, 0.9041, 0.6591], ["C", "2i", 0.0729, 0.6375, 0.7283], ["C", "2i", 0.0987, 0.7356, 0.6436], ["C", "2i", 0.1764, 0.6768, 0.5387], ["C", "2i", 0.3215, 0.1852, 0.5099], ["C", "2i", 0.35, 0.2954, 0.4244], ["C", "2i", 0.429, 0.8574, 0.8791], ["C", "2i", 0.428, 0.2344, 0.3214], ["C", "2i", 0.4531, 0.9773, 0.8097], ["C", "2i", 0.4751, 0.0691, 0.2905], ["C", "2i", 0.4798, 0.6944, 0.8462], ["H", "2i", 0.0273, 0.369, 0.1138], ["H", "2i", 0.0604, 0.8939, 0.2365], ["H", "2i", 0.0659, 0.9775, 0.5933], ["H", "2i", 0.0696, 0.7066, 0.075], ["H", "2i", 0.1089, 0.0711, 0.0888], ["H", "2i", 0.1409, 0.4338, 0.7896], ["H", "2i", 0.1826, 0.1953, 0.5349], ["H", "2i", 0.2217, 0.5989, 0.0306], ["H", "2i", 0.2174, 0.4461, 0.5895], ["H", "2i", 0.2882, 0.6896, 0.3314], ["H", "2i", 0.3005, 0.6915, 0.2037], ["H", "2i", 0.3402, 0.0522, 0.4829], ["H", "2i", 0.3703, 0.886, 0.9569], ["H", "2i", 0.4159, 0.1067, 0.833], ["H", "2i", 0.4129, 0.2283, 0.5826], ["H", "2i", 0.4141, 0.4739, 0.2698], ["H", "2i", 0.4529, 0.9747, 0.3431], ["H", "2i", 0.4659, 0.5927, 0.8947], ["O", "2i", 0.1211, 0.4748, 0.7171], ["O", "2i", 0.1907, 0.7669, 0.4663], ["O", "2i", 0.2019, 0.7061, 0.0761], ["O", "2i", 0.3687, 0.6724, 0.2718], ["N", "2i", 0.2334, 0.5141, 0.5265], ["N", "2i", 0.3076, 0.4519, 0.4345], ["N", "2i", 0.4529, 0.3471, 0.2508], ["Cl", "2i", 0.2232, 0.3511, 0.9287]], "relaxed_in": "r²SCAN+rVV10", "starting_structure": "a measured one from the Crystallography Open Database"}, "ground_state": {"method": "r²SCAN+rVV10", "program": "dft", "energy_above_hull_meV_per_atom": 188, "magnetic_order": "none"}, "notes_on_the_results": {"notes": ["Electrons, whose edge lies at the zone-boundary point k = (0, 0, 0.5): 11.2 mₑ along a, 85 at 4° from b and 210 at 3° from the normal to the ab plane, with a harmonic mean of 28.3. Their density-of-states mass, with all bands and valleys, is 9.65 mₑ. At the edge's own wavevector, the next band lies 0.21 eV higher. Among the states within 0.1 eV of the edge, that vertical distance falls to about 0.13 eV.", "Holes, whose edge lies at the zone-boundary point k = (0, 0, 0.5): 12.3 mₑ at 9° from a, 60 at 4° from the normal to the ab plane and 79 at 10° from the normal to the ac plane, with a harmonic mean of 27.2. Their density-of-states mass, with all bands and valleys, is 11.0 mₑ. At the edge's own wavevector, the next band lies 0.17 eV lower. Among the states within 0.1 eV of the edge, that vertical distance falls to about 0.14 eV.", "The remaining notes are on the crystal's structure and ground state.", "Its volume ends 6% smaller than in the measured structure from which it began. The calculation leaves out thermal and zero-point expansion."], "on_the_method": {"known_error": "We have no test on crystals of molecules or on bands as narrow as its electrons' and holes', whose masses depend strongly on the functional, and whose real carriers often hop as small polarons."}}, "run_times": {"this_property": ["r²SCAN+rVV10 single point with band energies, 4 runs (80 atoms, 18 k-points): from 28 s (bands at 75 k-points) to 73 s (bands at 320 k-points) on 16 vCPUs (AMD EPYC), summing to 3.4 min.", "BoltzTraP2, band interpolation and Boltzmann transport (80 atoms, 6 bands, 97 irreducible k-points): 2 s on 4 vCPUs (Intel Xeon).", "Together these used 54 vCPU-minutes."]}}